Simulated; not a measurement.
{"formula": "Li2RaSiS4", "space_group": "I-42m", "property": "spin–orbit splittings at the band edges", "method": {"name": "r²SCAN with spin–orbit coupling", "program": "dft", "known_error": "In our tests on 11 semiconductors with no atom heavier than tellurium, r²SCAN's split-off energies were typically 5% under the measured ones (in Carrier and Wei, arXiv:cond-mat/0403409), while its gaps are usually too narrow, and its spin splittings have had only one test against measurement (Sakano et al., arXiv:1205.3005)."}, "notes": ["The bands, and so the gap, were made self-consistent with spin–orbit coupling, with no atom moved.", "Coordinates of k are in the reciprocal axes of the conventional cell.", "The remaining notes are on the crystal's structure and ground state.", "Nearly all the compounds of Ra from which the hull is built are copies of like elements' compounds, so a missing competing phase is likelier than usual.", "The gap in r²SCAN is typically 20 to 30% too narrow, by our tests."], "structure": {"cell": {"a": 6.659, "c": 8.287}, "sites": [["Li", "4d", 0, 0.5, 0.25], ["Ra", "2a", 0, 0, 0], ["Si", "2b", 0, 0, 0.5], ["S", "8i", 0.184, 0.184, 0.3493]], "relaxed_in": "r²SCAN", "starting_structure": "a guess, made by putting other elements into another crystal's structure, with its cell estimated from like compounds, by learned potentials and a fit to DFT's volumes"}, "values": {"r²SCAN_gap_without_the_coupling_eV": 3.25, "r²SCAN_gap_with_the_coupling_eV": 3.25, "valence_top_at": "zone-boundary point k = (0, 0, 1)", "conduction_bottom_at": "zone-boundary point k = (0, 0, 1)", "valence_spin_splitting_meV": 1, "valence_spin_splitting_coefficient_α_eV_Å": "under 0.05", "conduction_spin_splitting_meV": 0, "conduction_spin_splitting_coefficient_α_eV_Å": "under 0.05"}, "ground_state": {"method": "r²SCAN", "program": "dft", "energy_above_hull_meV_per_atom": 8, "magnetic_order": "none"}, "notes_on_the_results": {"notes": ["Without the coupling, neither edge is a threefold level that lies clear of the other bands, so no split-off energy is given.", "Spins at the valence edge: the band's two branches lie within 1 meV of each other. Near the zone-boundary point k = (0, 0, 1) they have no splitting that is linear in k, or one with a coefficient under 0.05 eV Å. The fit gives about 0.047, which is too small to be resolved here.", "Spins at the conduction edge: the band's two branches lie within 1 meV of each other. Near the zone-boundary point k = (0, 0, 1) they have no splitting that is linear in k, or one with a coefficient under 0.05 eV Å. The fit gives about 0.012, which is too small to be resolved here."]}, "run_times": {"this_property": ["r²SCAN+SOC single point with band energies (8 atoms, 75 k-points, with a search for the band edges over many further k-points): 26 s on 16 vCPUs (Intel Xeon)."]}}